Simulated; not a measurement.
{"formula": "Zn2BeO3", "space_group": "Imm2", "property": "electric field gradients and quadrupole couplings", "method": {"name": "r²SCAN", "program": "dft", "known_error": "In our tests on 74 crystals, 83 quadrupole couplings of various elements lay typically 10% from the measured ones, and within 25% four times in five, though small ones can be far off."}, "notes": ["The gradients are for atoms at rest. Vzz is the tensor's principal value of largest size. A coupling is the size of eQVzz/h, for the isotope's tabulated quadrupole moment Q (Stone, IAEA, INDC(NDS)-0833, 2021). A site's number counts its element's sites in the structure's order.", "The remaining notes are on the crystal's structure and ground state.", "The gap of an oxide of Zn, Cd, In or tetravalent Sn in r²SCAN is often half the real one."], "caution": "Some of these results are doubtful; see the notes after them.", "structure": {"cell": {"a": 2.985, "b": 9.104, "c": 4.371}, "sites": [["Zn", "4d", 0, 0.3382, 0], ["Be", "2a", 0, 0, 0.0028], ["O", "2b", 0, 0.5, 0.298], ["O", "4d", 0, 0.1483, 0.2114]], "relaxed_in": "r²SCAN", "starting_structure": "a calculated one from the Alexandria database"}, "values": {"sites": {"Zn": {"Vzz_1e21_V_per_m2": -2.05, "asymmetry": 0.98, "isotope": "67Zn", "quadrupole_coupling_size_MHz": 6.06, "highest_NQR_line_MHz": 1.61}, "Be": {"Vzz_1e21_V_per_m2": -0.2, "asymmetry": 0.56, "isotope": "9Be", "quadrupole_coupling_size_MHz": 0.26, "highest_NQR_line_MHz": 0.137}, "O1": {"Vzz_1e21_V_per_m2": -0.178, "asymmetry": 0.23, "isotope": "17O", "quadrupole_coupling_size_MHz": 0.11, "highest_NQR_line_MHz": 0.033}, "O2": {"Vzz_1e21_V_per_m2": -1.66, "asymmetry": 0.94, "isotope": "17O", "quadrupole_coupling_size_MHz": 1.03, "highest_NQR_line_MHz": 0.275}}}, "ground_state": {"method": "r²SCAN", "program": "dft", "energy_above_hull_meV_per_atom": 64, "magnetic_order": "none"}, "notes_on_the_results": {"notes": ["Where the asymmetry is near 1, Vzz's sign and axis say little."]}, "run_times": {"this_property": ["r²SCAN single point with electric field gradients (6 atoms, 648 k-points): 9 s on 4 vCPUs (AMD EPYC)."]}}